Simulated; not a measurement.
{"material": "Zr₂Pd on ZnTe(001)", "family": "metallic compounds on III–V and II–VI semiconductors", "design": {"semiconductor": "ZnTe", "face": "(001)", "contact": "Zr2Pd"}, "name": "Zr₂Pd on ZnTe(001)", "semiconductor": "ZnTe", "semiconductor_face": "(001)", "contact": "Zr2Pd", "contact_structure": "relaxed from COD 1522408", "contact_space_group": "I4/mmm", "spin": "none, so any magnetic order is left out", "terminating_element": null, "segregated_element": null, "method": "Periodic cells of alternating semiconductor and contact, each with two interfaces and its own orientation of the contact, which takes the strain. The learned potential PET-MAD chose each cell's endings and arrangement. Our DFT code then relaxed all but the semiconductor's middle in r²SCAN (PAW, 480 eV). A barrier joins r²SCAN's Fermi level to the bulk's HSE06 band edges through the electrostatic potential in that middle, with spin–orbit coupling in the valence edge. It and the interface energy are means of the cell's two interfaces. The interface energy is against the bulk semiconductor and the strained contact, whose strain energy is the learned potential's, at the chemical potentials given, and against the pure element for any added atoms. A relaxation has settled once its forces are under 0.12 eV/Å and the next step promises under 0.03 eV, or once they are under 0.35 eV/Å and two steps have gained under 0.03 eV.", "check_against_measurements": {"summary": "This method failed its comparison with measurements on such contacts. Against 47 published barriers of cleanly laid contacts on III–V crystals, nearly all pure metals and two on an antimony-covered face, it was 0.30 eV off (root mean square), and 0.19 eV too low on average. The difference between two contacts on one crystal was 0.22 eV off, which is worse than the 0.17 eV of predicting none, though the difference between two semiconductors under one metal did beat that. These compounds, the ordered alloys and interface energies are unchecked. So these values are this method's, and aren't known to be a real contact's.", "properties": {}}, "notes": ["every interface is clean and at 0 K; the search lets the outer 3 to 4 Å of each crystal mix, which for a reactive metal can take up most or all of the contact, as that may be only 11 Å thick", "the search is short and can miss the lowest arrangement, and the barriers have no image lowering or band bending", "the k-mesh is shifted to leave out the zone's centre, so states at a band's very edge aren't sampled; a negative barrier means that the Fermi level lies in the band, and its size is rough", "VASP supplied the band edges' small steps from the k-mesh to the true extrema, and the spin–orbit shift", "the comparison with measurements above has no II–VI crystal; in a separate one, electron barriers on ZnS, ZnTe and CdTe were nearly 0.4 eV too low"], "caution": "Some of these results are doubtful; see the notes after them.", "electron_barrier_eV": 1.12, "hole_barrier_eV": 0.84, "hse06_band_gap_eV": 1.96, "interface_energy_J_per_m2": 0.23, "values_are": "means over the cells", "cells_without_a_result": 0, "barrier_standard_error_eV": 0.19, "barrier_standard_error_is": "from the difference between a cell's two interfaces", "chemical_potentials_against_the_elements_eV": {"Zn": -0.57, "Te": -0.57, "Zr": -0.38, "Pd": -0.75}, "cells": [{"contact_face": "(001)", "contact_strains_percent": [-3.3, -3.3], "area_angstrom2": 93.5, "formula": "Pd27Te47Zn39Zr55", "electron_barrier_eV": 1.23, "hole_barrier_eV": 0.72, "interface_energy_J_per_m2": -0.03, "rough_electron_barriers_at_the_semiconductors_upper_and_lower_faces_from_the_field_in_its_middle_eV": [1.31, 1.16], "k_mesh": [4, 4, 1], "largest_force_eV_per_angstrom": 0.066, "relaxation_settled": true, "thickest_mixed_layer_angstrom": 1.0, "contact_atoms": 82, "contact_atoms_over_3.6_angstrom_from_the_semiconductors": 62, "structure_from_the_learned_potential": {"lattice_angstrom": [[4.324, 8.647, 0.0], [-8.647, 4.324, 0.0], [-0.984, 3.422, 44.117]], "species": ["Pd", "Pd", "Pd", "Pd", "Pd", "Pd", "Pd", "Pd", "Pd", "Zr", "Zr", "Zr", "Zr", "Zr", "Zr", "Zr", "Zr", "Zr", "Zn", "Te", "Te", "Te", "Zn", "Te", "Te", "Te", "Zr", "Zn", "Zn", "Zn", "Te", "Te", "Te", "Te", "Te", "Zn", "Zn", "Zn", "Zn", "Zn", "Te", "Te", "Te", "Te", "Te", "Zn", "Zn", "Zn", "Zn", "Zn", "Te", "Te", "Te", "Te", "Te", "Zn", "Zn", "Zn", "Zn", "Zn", "Te", "Te", "Te", "Te", "Te", "Zn", "Zn", "Zn", "Zn", "Zn", "Te", "Te", "Te", "Te", "Te", "Zn", "Zn", "Zn", "Zn", "Zn", "Te", "Te", "Te", "Te", "Te", "Zn", "Zn", "Zn", "Zn", "Zn", "Te", "Te", "Te", "Te", "Te", "Zn", "Zn", "Zn", "Te", "Te", "Zn", "Te", "Te", "Te", "Te", "Zr", "Zr", "Zr", "Zr", "Zr", "Zr", "Zr", "Zr", "Zr", "Pd", "Pd", "Pd", "Pd", "Pd", "Pd", "Pd", "Pd", "Pd", "Zr", "Zr", "Zr", "Zr", "Zr", "Zr", "Zr", "Zr", "Zr", "Zr", "Zr", "Zr", "Zr", "Zr", "Zr", "Zr", "Zr", "Zr", "Pd", "Pd", "Pd", "Pd", "Pd", "Pd", "Pd", "Pd", "Pd", "Zr", "Zr", "Zr", "Zr", "Zr", "Zr", "Zr", "Zr", "Zr", "Zr", "Zr", "Zr", "Zr", "Zr", "Zr", "Zr", "Zr", "Zr"], "cartesian_positions_angstrom": [[-3.209, 6.601, -17.402], [-0.164, 5.098, -17.334], [-7.652, 4.813, -17.285], [-6.021, 8.035, -17.329], [-1.814, 1.887, -17.244], [-4.647, 10.775, -17.205], [-1.805, 9.332, -17.226], [1.198, 7.834, -17.202], [-4.737, 3.364, -17.177], [-1.146, 7.054, -15.52], [-2.551, 4.272, -15.574], [0.433, 2.812, -15.585], [-3.975, 8.549, -15.434], [-5.35, 5.737, -15.557], [1.879, 5.736, -15.396], [-2.485, 11.451, -15.285], [0.392, 9.888, -15.312], [3.354, 8.557, -15.168], [-0.247, 4.847, -13.823], [-1.726, 2.313, -13.61], [-7.264, 5.21, -13.492], [-3.295, 6.332, -13.468], [-6.407, 7.939, -13.575], [-4.505, 10.473, -13.232], [0.689, 7.611, -13.272], [-4.949, 2.714, -12.931], [-1.975, 8.892, -12.973], [2.214, 6.545, -11.175], [-2.118, 2.297, -10.994], [-2.119, 10.88, -10.712], [-6.537, 8.488, -10.259], [-2.172, 4.587, -9.98], [-2.166, 8.432, -10.001], [-6.491, 4.568, -9.836], [2.246, 8.699, -9.757], [-4.454, 8.597, -8.545], [0.003, 4.313, -8.527], [-4.292, 4.342, -8.389], [-0.042, 8.63, -8.346], [-8.505, 4.329, -8.214], [0.0, 10.812, -6.882], [-4.332, 6.52, -6.888], [-4.335, 10.723, -6.903], [0.002, 2.232, -6.859], [0.015, 6.445, -6.902], [2.162, 6.486, -5.35], [-2.162, 2.162, -5.35], [-2.162, 6.486, -5.35], [-2.162, 10.809, -5.35], [-6.486, 6.486, -5.35], [2.162, 8.647, -3.822], [-2.162, 4.324, -3.822], [-2.162, 8.647, -3.822], [-6.486, 4.324, -3.822], [-6.486, 8.647, -3.822], [-4.324, 8.647, -2.293], [0.0, 0.0, -2.293], [0.0, 4.324, -2.293], [0.0, 8.647, -2.293], [-4.324, 4.324, -2.293], [-4.324, 10.809, -0.764], [0.0, 2.162, -0.764], [0.0, 6.486, -0.764], [0.0, 10.809, -0.764], [-4.324, 6.486, -0.764], [-2.162, 6.486, 0.764], [-2.162, 10.809, 0.764], [-6.486, 6.486, 0.764], [2.162, 6.486, 0.764], [-2.162, 2.162, 0.764], [-2.162, 8.647, 2.293], [-6.486, 4.324, 2.293], [-6.486, 8.647, 2.293], [2.162, 8.647, 2.293], [-2.162, 4.324, 2.293], [0.0, 4.324, 3.822], [0.0, 8.647, 3.822], [-4.324, 4.324, 3.822], [-4.324, 8.647, 3.822], [-8.647, 4.324, 3.822], [0.0, 6.486, 5.35], [0.0, 10.809, 5.35], [-4.324, 6.486, 5.35], [-4.324, 10.809, 5.35], [0.0, 2.162, 5.35], [-6.497, 6.306, 6.838], [2.175, 6.642, 6.783], [-2.141, 2.173, 6.857], [-2.16, 6.437, 6.939], [-2.162, 10.823, 6.996], [1.818, 8.68, 8.34], [2.137, 4.344, 8.145], [-2.277, 4.28, 8.434], [-6.406, 4.328, 8.57], [-2.076, 8.542, 8.701], [-0.178, 0.246, 9.251], [-4.473, 8.581, 9.67], [-0.027, 4.967, 9.413], [0.948, 6.588, 11.395], [-4.436, 2.55, 11.55], [-1.415, 8.414, 11.549], [-0.872, 1.2, 11.754], [-4.108, 10.28, 11.737], [-2.643, 5.607, 11.763], [-5.92, 7.025, 11.712], [0.914, 9.061, 13.439], [-2.154, 3.285, 13.527], [-3.607, 7.793, 13.582], [-4.873, 4.828, 13.543], [2.263, 5.032, 13.6], [-1.92, 10.502, 13.674], [-0.731, 6.327, 13.777], [3.839, 7.813, 13.827], [0.938, 2.072, 13.861], [-0.134, 4.079, 15.412], [-6.885, 4.048, 15.403], [1.534, 7.19, 15.487], [-4.168, 2.641, 15.489], [-1.201, 8.543, 15.504], [-1.477, 1.306, 15.51], [-4.031, 9.906, 15.56], [-2.845, 5.388, 15.539], [-5.506, 6.812, 15.566], [-2.065, 3.362, 17.345], [0.827, 1.899, 17.205], [-4.909, 4.753, 17.349], [0.843, 9.185, 17.339], [3.763, 7.746, 17.199], [-1.983, 10.613, 17.348], [-0.602, 6.266, 17.204], [2.272, 4.81, 16.985], [-3.411, 7.684, 17.161], [-4.192, 2.651, 19.544], [-1.276, 1.191, 19.44], [-7.118, 4.111, 19.454], [-1.322, 8.381, 19.412], [1.607, 6.918, 19.299], [-4.251, 9.84, 19.278], [-2.727, 5.574, 19.408], [0.204, 4.114, 19.299], [-5.648, 7.044, 19.268], [-2.179, 10.475, 21.148], [0.851, 8.97, 21.174], [3.682, 7.538, 21.228], [-3.565, 7.745, 21.124], [-0.501, 6.212, 21.143], [2.317, 4.804, 21.215], [-4.929, 5.0, 21.108], [-1.881, 3.473, 21.138], [0.946, 2.077, 21.192], [-4.198, 2.662, 22.853], [-1.289, 1.215, 22.84], [-7.054, 4.093, 22.869], [-1.342, 8.365, 22.974], [1.557, 6.918, 23.009], [-4.203, 9.801, 23.045], [-2.748, 5.554, 22.976], [0.156, 4.11, 23.017], [-5.602, 6.988, 23.034], [-1.986, 10.606, 25.062], [0.888, 9.18, 24.99], [3.752, 7.762, 25.016], [-3.459, 7.659, 25.228], [-0.602, 6.226, 25.184], [2.273, 4.778, 25.208], [-4.924, 4.749, 25.113], [-2.051, 3.312, 25.05], [0.842, 1.878, 25.078]]}, "structure_relaxed_in_r2scan": {"lattice_angstrom": [[4.324, 8.647, 0.0], [-8.647, 4.324, 0.0], [-1.021, 3.412, 44.084]], "species": ["Pd", "Pd", "Pd", "Pd", "Pd", "Pd", "Pd", "Pd", "Pd", "Zr", "Zr", "Zr", "Zr", "Zr", "Zr", "Zr", "Zr", "Zr", "Zn", "Te", "Te", "Te", "Zn", "Te", "Te", "Te", "Zr", "Zn", "Zn", "Zn", "Te", "Te", "Te", "Te", "Te", "Zn", "Zn", "Zn", "Zn", "Zn", "Te", "Te", "Te", "Te", "Te", "Zn", "Zn", "Zn", "Zn", "Zn", "Te", "Te", "Te", "Te", "Te", "Zn", "Zn", "Zn", "Zn", "Zn", "Te", "Te", "Te", "Te", "Te", "Zn", "Zn", "Zn", "Zn", "Zn", "Te", "Te", "Te", "Te", "Te", "Zn", "Zn", "Zn", "Zn", "Zn", "Te", "Te", "Te", "Te", "Te", "Zn", "Zn", "Zn", "Zn", "Zn", "Te", "Te", "Te", "Te", "Te", "Zn", "Zn", "Zn", "Te", "Te", "Zn", "Te", "Te", "Te", "Te", "Zr", "Zr", "Zr", "Zr", "Zr", "Zr", "Zr", "Zr", "Zr", "Pd", "Pd", "Pd", "Pd", "Pd", "Pd", "Pd", "Pd", "Pd", "Zr", "Zr", "Zr", "Zr", "Zr", "Zr", "Zr", "Zr", "Zr", "Zr", "Zr", "Zr", "Zr", "Zr", "Zr", "Zr", "Zr", "Zr", "Pd", "Pd", "Pd", "Pd", "Pd", "Pd", "Pd", "Pd", "Pd", "Zr", "Zr", "Zr", "Zr", "Zr", "Zr", "Zr", "Zr", "Zr", "Zr", "Zr", "Zr", "Zr", "Zr", "Zr", "Zr", "Zr", "Zr"], "cartesian_positions_angstrom": [[-3.174, 6.656, -17.422], [-0.032, 5.136, -17.268], [-7.625, 4.787, -17.322], [-5.994, 8.12, -17.343], [-1.755, 1.832, -17.264], [-4.606, 10.82, -17.197], [-1.791, 9.384, -17.322], [1.278, 7.852, -17.2], [-4.749, 3.338, -17.203], [-1.124, 7.114, -15.544], [-2.489, 4.274, -15.686], [0.465, 2.769, -15.649], [-3.91, 8.567, -15.431], [-5.304, 5.743, -15.649], [1.976, 5.808, -15.363], [-2.442, 11.443, -15.272], [0.415, 9.898, -15.337], [3.394, 8.57, -15.179], [-0.211, 4.85, -13.966], [-1.704, 2.363, -13.655], [-7.168, 5.208, -13.522], [-3.268, 6.237, -13.574], [-6.296, 7.888, -13.725], [-4.484, 10.471, -13.197], [0.685, 7.576, -13.262], [-4.913, 2.57, -12.808], [-2.016, 8.799, -12.96], [2.22, 6.546, -11.179], [-2.293, 2.318, -11.054], [-2.207, 10.85, -10.681], [-6.551, 8.504, -10.216], [-2.2, 4.586, -9.969], [-2.208, 8.399, -9.972], [-6.522, 4.552, -9.822], [2.218, 8.725, -9.781], [-4.494, 8.606, -8.516], [-0.015, 4.318, -8.533], [-4.311, 4.332, -8.389], [-0.053, 8.625, -8.353], [-8.536, 4.344, -8.21], [-0.006, 10.806, -6.875], [-4.336, 6.511, -6.873], [-4.34, 10.738, -6.892], [-0.003, 2.243, -6.847], [0.008, 6.443, -6.894], [2.162, 6.486, -5.35], [-2.162, 2.162, -5.35], [-2.162, 6.486, -5.35], [-2.162, 10.809, -5.35], [-6.486, 6.486, -5.35], [2.162, 8.647, -3.822], [-2.162, 4.324, -3.822], [-2.162, 8.647, -3.822], [-6.486, 4.324, -3.822], [-6.486, 8.647, -3.822], [-4.324, 8.647, -2.293], [0.0, 0.0, -2.293], [0.0, 4.324, -2.293], [0.0, 8.647, -2.293], [-4.324, 4.324, -2.293], [-4.324, 10.809, -0.764], [0.0, 2.162, -0.764], [0.0, 6.486, -0.764], [0.0, 10.809, -0.764], [-4.324, 6.486, -0.764], [-2.162, 6.486, 0.764], [-2.162, 10.809, 0.764], [-6.486, 6.486, 0.764], [2.162, 6.486, 0.764], [-2.162, 2.162, 0.764], [-2.162, 8.647, 2.293], [-6.486, 4.324, 2.293], [-6.486, 8.647, 2.293], [2.162, 8.647, 2.293], [-2.162, 4.324, 2.293], [0.0, 4.324, 3.822], [0.0, 8.647, 3.822], [-4.324, 4.324, 3.822], [-4.324, 8.647, 3.822], [-8.647, 4.324, 3.822], [0.0, 6.486, 5.35], [0.0, 10.809, 5.35], [-4.324, 6.486, 5.35], [-4.324, 10.809, 5.35], [0.0, 2.162, 5.35], [-6.498, 6.283, 6.84], [2.175, 6.636, 6.786], [-2.132, 2.181, 6.862], [-2.156, 6.436, 6.946], [-2.159, 10.853, 6.989], [1.856, 8.68, 8.339], [2.14, 4.33, 8.168], [-2.251, 4.291, 8.452], [-6.382, 4.33, 8.588], [-1.998, 8.567, 8.683], [-0.153, 0.251, 9.289], [-4.381, 8.794, 9.533], [-0.007, 4.983, 9.458], [0.917, 6.594, 11.429], [-4.441, 2.525, 11.568], [-1.416, 8.394, 11.572], [-0.88, 1.187, 11.802], [-4.135, 10.211, 11.787], [-2.692, 5.622, 11.759], [-6.017, 7.0, 11.79], [0.919, 9.055, 13.453], [-2.201, 3.281, 13.543], [-3.64, 7.77, 13.6], [-4.887, 4.83, 13.561], [2.262, 4.987, 13.663], [-1.908, 10.428, 13.688], [-0.781, 6.362, 13.78], [3.795, 7.777, 13.85], [0.891, 2.022, 13.936], [-0.165, 4.145, 15.396], [-6.824, 3.973, 15.387], [1.456, 7.125, 15.51], [-4.156, 2.627, 15.505], [-1.25, 8.515, 15.611], [-1.509, 1.312, 15.512], [-4.072, 9.873, 15.578], [-2.879, 5.403, 15.559], [-5.516, 6.838, 15.605], [-2.054, 3.362, 17.338], [0.816, 1.9, 17.208], [-4.932, 4.757, 17.342], [0.848, 9.171, 17.332], [3.746, 7.742, 17.17], [-2.0, 10.614, 17.338], [-0.621, 6.254, 17.25], [2.254, 4.804, 17.017], [-3.449, 7.688, 17.212], [-4.198, 2.652, 19.509], [-1.274, 1.185, 19.417], [-7.141, 4.113, 19.439], [-1.326, 8.403, 19.388], [1.617, 6.93, 19.282], [-4.272, 9.868, 19.25], [-2.75, 5.554, 19.394], [0.191, 4.088, 19.324], [-5.682, 7.026, 19.262], [-2.173, 10.485, 21.115], [0.841, 9.0, 21.152], [3.684, 7.53, 21.277], [-3.58, 7.749, 21.022], [-0.518, 6.224, 21.081], [2.329, 4.796, 21.239], [-4.928, 4.964, 21.098], [-1.94, 3.454, 21.153], [0.956, 2.056, 21.242], [-4.215, 2.663, 22.84], [-1.298, 1.208, 22.805], [-7.041, 4.076, 22.904], [-1.36, 8.374, 22.961], [1.539, 6.927, 22.973], [-4.177, 9.794, 23.05], [-2.752, 5.582, 22.975], [0.146, 4.129, 22.977], [-5.569, 6.992, 23.019], [-1.979, 10.591, 25.076], [0.873, 9.177, 24.947], [3.729, 7.758, 24.976], [-3.445, 7.671, 25.22], [-0.599, 6.239, 25.147], [2.272, 4.795, 25.157], [-4.902, 4.769, 25.087], [-2.044, 3.316, 24.974], [0.841, 1.905, 25.0]]}}, {"contact_face": "(001)", "contact_strains_percent": [2.5, 2.5], "area_angstrom2": 93.5, "formula": "Pd24Te43Zn34Zr48", "electron_barrier_eV": 1.05, "hole_barrier_eV": 0.91, "interface_energy_J_per_m2": 0.19, "rough_electron_barriers_at_the_semiconductors_upper_and_lower_faces_from_the_field_in_its_middle_eV": [1.75, 0.34], "k_mesh": [4, 4, 1], "largest_force_eV_per_angstrom": 0.097, "relaxation_settled": true, "thickest_mixed_layer_angstrom": 0.0, "contact_atoms": 72, "contact_atoms_over_3.6_angstrom_from_the_semiconductors": 50, "structure_from_the_learned_potential": {"lattice_angstrom": [[4.324, 8.647, 0.0], [-8.647, 4.324, 0.0], [1.612, -2.051, 39.771]], "species": ["Zr", "Zr", "Zr", "Zr", "Zr", "Zr", "Zr", "Zr", "Pd", "Pd", "Pd", "Pd", "Pd", "Pd", "Pd", "Pd", "Zr", "Zr", "Zr", "Zr", "Zr", "Zr", "Zr", "Zr", "Te", "Te", "Te", "Te", "Te", "Te", "Te", "Zn", "Zn", "Zn", "Zn", "Zn", "Te", "Te", "Te", "Te", "Te", "Zn", "Zn", "Zn", "Zn", "Zn", "Te", "Te", "Te", "Te", "Te", "Zn", "Zn", "Zn", "Zn", "Zn", "Te", "Te", "Te", "Te", "Te", "Zn", "Zn", "Zn", "Zn", "Zn", "Te", "Te", "Te", "Te", "Te", "Zn", "Zn", "Zn", "Zn", "Zn", "Te", "Te", "Te", "Te", "Te", "Zn", "Zn", "Zn", "Zn", "Zn", "Te", "Te", "Te", "Te", "Te", "Zn", "Zn", "Zn", "Te", "Te", "Te", "Te", "Te", "Te", "Zn", "Zr", "Zr", "Zr", "Zr", "Zr", "Zr", "Zr", "Zr", "Pd", "Pd", "Pd", "Pd", "Pd", "Pd", "Pd", "Pd", "Zr", "Zr", "Zr", "Zr", "Zr", "Zr", "Zr", "Zr", "Zr", "Zr", "Zr", "Zr", "Zr", "Zr", "Zr", "Zr", "Pd", "Pd", "Pd", "Pd", "Pd", "Pd", "Pd", "Pd", "Zr", "Zr", "Zr", "Zr", "Zr", "Zr", "Zr", "Zr"], "cartesian_positions_angstrom": [[-1.392, 3.919, -15.745], [1.886, 4.959, -15.75], [-2.429, 7.042, -15.721], [0.768, 8.187, -15.708], [-5.713, 6.048, -15.728], [-0.194, 0.648, -15.68], [-3.568, 10.323, -15.646], [-4.563, 2.753, -15.635], [-2.278, 1.636, -14.218], [2.977, 7.273, -14.189], [0.682, 2.92, -14.165], [-4.475, 8.051, -14.138], [-1.522, 9.247, -14.108], [-6.718, 3.785, -14.09], [-0.186, 6.017, -13.961], [-3.792, 5.022, -13.949], [2.134, 5.106, -12.552], [-1.623, 3.78, -12.489], [0.978, 8.373, -12.409], [-2.397, 7.001, -12.397], [-5.974, 6.011, -12.399], [-4.775, 2.668, -12.278], [-3.441, 10.437, -12.121], [-0.315, 0.673, -12.088], [-4.583, 8.019, -10.792], [0.692, 3.289, -10.84], [-1.254, 8.939, -10.59], [-2.54, 1.84, -10.531], [2.737, 7.077, -10.458], [-6.464, 4.087, -10.229], [-2.249, 5.295, -9.965], [-4.404, 12.922, -8.656], [-4.306, 4.395, -8.565], [-0.243, 4.289, -8.49], [-4.41, 8.598, -8.252], [-0.166, 8.71, -8.244], [0.005, 10.924, -6.912], [-4.352, 6.433, -6.847], [-4.296, 10.823, -6.932], [-0.046, 2.098, -6.984], [0.054, 6.47, -6.933], [2.162, 6.486, -5.35], [-2.162, 2.162, -5.35], [-2.162, 6.486, -5.35], [-2.162, 10.809, -5.35], [-6.486, 6.486, -5.35], [2.162, 8.647, -3.822], [-2.162, 4.324, -3.822], [-2.162, 8.647, -3.822], [-6.486, 4.324, -3.822], [-6.486, 8.647, -3.822], [-4.324, 8.647, -2.293], [0.0, 0.0, -2.293], [0.0, 4.324, -2.293], [0.0, 8.647, -2.293], [-4.324, 4.324, -2.293], [-4.324, 10.809, -0.764], [0.0, 2.162, -0.764], [0.0, 6.486, -0.764], [0.0, 10.809, -0.764], [-4.324, 6.486, -0.764], [-2.162, 6.486, 0.764], [-2.162, 10.809, 0.764], [-6.486, 6.486, 0.764], [2.162, 6.486, 0.764], [-2.162, 2.162, 0.764], [-2.162, 8.647, 2.293], [-6.486, 4.324, 2.293], [-6.486, 8.647, 2.293], [2.162, 8.647, 2.293], [-2.162, 4.324, 2.293], [0.0, 4.324, 3.822], [0.0, 8.647, 3.822], [-4.324, 4.324, 3.822], [-4.324, 8.647, 3.822], [-8.647, 4.324, 3.822], [0.0, 6.486, 5.35], [0.0, 10.809, 5.35], [-4.324, 6.486, 5.35], [-4.324, 10.809, 5.35], [0.0, 2.162, 5.35], [-6.498, 6.488, 6.947], [2.162, 6.456, 6.967], [-2.154, 1.995, 6.826], [-2.161, 6.616, 6.802], [-2.16, 10.831, 6.932], [-2.166, 4.316, 8.166], [-2.385, 8.634, 8.414], [2.394, 8.653, 8.504], [-6.64, 4.337, 8.508], [-6.39, 8.613, 8.542], [-0.015, 8.648, 9.269], [-0.041, 4.426, 9.63], [-4.332, 4.396, 9.571], [0.445, 6.83, 11.413], [-0.683, 10.56, 11.395], [-3.197, 6.105, 11.504], [-1.359, 2.8, 11.672], [-4.374, 9.547, 11.709], [-6.57, 5.232, 12.31], [3.702, 8.534, 12.364], [-1.823, 8.23, 13.156], [-3.916, 3.885, 13.29], [1.195, 9.457, 13.361], [-1.007, 5.243, 13.383], [-2.707, 11.2, 13.501], [2.352, 6.376, 13.543], [-4.887, 7.324, 13.569], [0.122, 2.232, 14.06], [1.517, 4.276, 15.108], [3.803, 8.216, 15.111], [-6.301, 4.891, 15.171], [0.166, 7.161, 15.248], [-0.677, 10.532, 15.28], [-2.937, 6.11, 15.284], [-4.22, 9.493, 15.318], [-2.156, 2.937, 15.348], [-1.935, 8.333, 16.682], [1.411, 9.328, 16.772], [-0.781, 4.966, 16.777], [-5.205, 7.232, 16.812], [-4.113, 4.032, 16.845], [-2.958, 11.519, 16.889], [2.427, 6.216, 16.899], [0.275, 1.756, 16.987], [-4.056, 9.367, 18.819], [-2.977, 6.161, 18.769], [0.215, 7.22, 18.776], [1.343, 3.994, 18.833], [-6.212, 5.065, 18.846], [-0.799, 10.425, 18.783], [-1.936, 2.892, 18.814], [3.513, 8.288, 18.885], [2.382, 6.174, 20.459], [-5.125, 7.238, 20.455], [-1.905, 8.312, 20.465], [-0.833, 5.052, 20.44], [0.231, 1.849, 20.45], [-2.915, 11.511, 20.466], [-4.092, 3.982, 20.44], [1.319, 9.338, 20.45], [-4.061, 9.403, 22.097], [-2.982, 6.13, 22.07], [0.236, 7.212, 22.109], [1.334, 3.987, 22.068], [-6.243, 5.072, 22.072], [-0.804, 10.434, 22.118], [-1.94, 2.874, 22.076], [3.508, 8.295, 22.107]]}, "structure_relaxed_in_r2scan": {"lattice_angstrom": [[4.324, 8.647, 0.0], [-8.647, 4.324, 0.0], [1.641, -2.024, 39.754]], "species": ["Zr", "Zr", "Zr", "Zr", "Zr", "Zr", "Zr", "Zr", "Pd", "Pd", "Pd", "Pd", "Pd", "Pd", "Pd", "Pd", "Zr", "Zr", "Zr", "Zr", "Zr", "Zr", "Zr", "Zr", "Te", "Te", "Te", "Te", "Te", "Te", "Te", "Zn", "Zn", "Zn", "Zn", "Zn", "Te", "Te", "Te", "Te", "Te", "Zn", "Zn", "Zn", "Zn", "Zn", "Te", "Te", "Te", "Te", "Te", "Zn", "Zn", "Zn", "Zn", "Zn", "Te", "Te", "Te", "Te", "Te", "Zn", "Zn", "Zn", "Zn", "Zn", "Te", "Te", "Te", "Te", "Te", "Zn", "Zn", "Zn", "Zn", "Zn", "Te", "Te", "Te", "Te", "Te", "Zn", "Zn", "Zn", "Zn", "Zn", "Te", "Te", "Te", "Te", "Te", "Zn", "Zn", "Zn", "Te", "Te", "Te", "Te", "Te", "Te", "Zn", "Zr", "Zr", "Zr", "Zr", "Zr", "Zr", "Zr", "Zr", "Pd", "Pd", "Pd", "Pd", "Pd", "Pd", "Pd", "Pd", "Zr", "Zr", "Zr", "Zr", "Zr", "Zr", "Zr", "Zr", "Zr", "Zr", "Zr", "Zr", "Zr", "Zr", "Zr", "Zr", "Pd", "Pd", "Pd", "Pd", "Pd", "Pd", "Pd", "Pd", "Zr", "Zr", "Zr", "Zr", "Zr", "Zr", "Zr", "Zr"], "cartesian_positions_angstrom": [[-1.38, 3.878, -15.746], [1.87, 4.928, -15.714], [-2.458, 7.047, -15.716], [0.769, 8.169, -15.69], [-5.715, 6.014, -15.752], [-0.246, 0.624, -15.748], [-3.565, 10.294, -15.625], [-4.578, 2.746, -15.616], [-2.252, 1.607, -14.245], [3.064, 7.29, -14.178], [0.707, 2.755, -14.219], [-4.55, 7.996, -14.155], [-1.522, 9.156, -14.102], [-6.836, 3.868, -14.119], [-0.257, 6.036, -13.991], [-3.804, 5.003, -13.973], [2.118, 5.183, -12.552], [-1.67, 3.803, -12.498], [0.968, 8.34, -12.395], [-2.399, 7.0, -12.368], [-5.994, 5.998, -12.414], [-4.867, 2.589, -12.335], [-3.511, 10.497, -12.167], [-0.344, 0.686, -12.109], [-4.602, 8.023, -10.829], [0.665, 3.329, -10.891], [-1.272, 8.937, -10.569], [-2.599, 1.873, -10.571], [2.773, 7.118, -10.426], [-6.434, 4.104, -10.246], [-2.238, 5.282, -9.935], [-4.328, 12.928, -8.612], [-4.309, 4.394, -8.557], [-0.214, 4.285, -8.498], [-4.414, 8.611, -8.286], [-0.152, 8.711, -8.24], [0.005, 10.92, -6.893], [-4.354, 6.453, -6.843], [-4.292, 10.821, -6.914], [-0.038, 2.106, -6.969], [0.053, 6.465, -6.926], [2.162, 6.486, -5.35], [-2.162, 2.162, -5.35], [-2.162, 6.486, -5.35], [-2.162, 10.809, -5.35], [-6.486, 6.486, -5.35], [2.162, 8.647, -3.822], [-2.162, 4.324, -3.822], [-2.162, 8.647, -3.822], [-6.486, 4.324, -3.822], [-6.486, 8.647, -3.822], [-4.324, 8.647, -2.293], [0.0, 0.0, -2.293], [0.0, 4.324, -2.293], [0.0, 8.647, -2.293], [-4.324, 4.324, -2.293], [-4.324, 10.809, -0.764], [0.0, 2.162, -0.764], [0.0, 6.486, -0.764], [0.0, 10.809, -0.764], [-4.324, 6.486, -0.764], [-2.162, 6.486, 0.764], [-2.162, 10.809, 0.764], [-6.486, 6.486, 0.764], [2.162, 6.486, 0.764], [-2.162, 2.162, 0.764], [-2.162, 8.647, 2.293], [-6.486, 4.324, 2.293], [-6.486, 8.647, 2.293], [2.162, 8.647, 2.293], [-2.162, 4.324, 2.293], [0.0, 4.324, 3.822], [0.0, 8.647, 3.822], [-4.324, 4.324, 3.822], [-4.324, 8.647, 3.822], [-8.647, 4.324, 3.822], [0.0, 6.486, 5.35], [0.0, 10.809, 5.35], [-4.324, 6.486, 5.35], [-4.324, 10.809, 5.35], [0.0, 2.162, 5.35], [-6.492, 6.49, 6.963], [2.155, 6.456, 6.969], [-2.157, 1.993, 6.821], [-2.165, 6.633, 6.798], [-2.151, 10.852, 6.934], [-2.222, 4.324, 8.147], [-2.386, 8.65, 8.405], [2.407, 8.648, 8.479], [-6.638, 4.347, 8.504], [-6.381, 8.623, 8.563], [-0.001, 8.595, 9.214], [-0.071, 4.294, 9.549], [-4.349, 4.324, 9.652], [0.475, 6.906, 11.487], [-0.712, 10.583, 11.37], [-3.23, 6.172, 11.444], [-1.383, 2.837, 11.608], [-4.373, 9.628, 11.85], [-6.609, 5.255, 12.378], [3.69, 8.371, 12.537], [-1.753, 8.251, 13.207], [-3.885, 3.901, 13.236], [1.153, 9.426, 13.323], [-1.099, 5.268, 13.337], [-2.571, 11.226, 13.584], [2.218, 6.258, 13.707], [-4.828, 7.265, 13.604], [-0.061, 2.18, 14.022], [1.602, 4.007, 15.221], [3.837, 8.179, 15.185], [-6.375, 5.126, 15.216], [0.148, 7.316, 15.3], [-0.649, 10.402, 15.318], [-2.943, 6.086, 15.323], [-4.219, 9.495, 15.385], [-2.19, 2.992, 15.35], [-1.942, 8.318, 16.753], [1.444, 9.346, 16.802], [-0.756, 5.021, 16.756], [-5.122, 7.232, 16.894], [-4.13, 4.022, 16.822], [-2.94, 11.545, 16.9], [2.431, 6.192, 16.923], [0.273, 1.806, 16.991], [-4.034, 9.385, 18.822], [-2.946, 6.14, 18.779], [0.235, 7.233, 18.769], [1.352, 4.006, 18.819], [-6.204, 5.068, 18.84], [-0.787, 10.442, 18.763], [-1.929, 2.927, 18.788], [3.526, 8.301, 18.87], [2.391, 6.145, 20.472], [-5.129, 7.251, 20.456], [-1.879, 8.313, 20.451], [-0.793, 5.056, 20.457], [0.249, 1.865, 20.455], [-2.909, 11.529, 20.472], [-4.078, 3.965, 20.465], [1.337, 9.374, 20.444], [-4.049, 9.386, 22.109], [-2.968, 6.149, 22.096], [0.257, 7.232, 22.127], [1.358, 3.994, 22.096], [-6.22, 5.092, 22.081], [-0.787, 10.425, 22.126], [-1.914, 2.883, 22.088], [3.501, 8.303, 22.107]]}}, {"contact_face": "(110)", "contact_strains_percent": [3.8, -5.8], "area_angstrom2": 74.8, "formula": "Pd19Te34Zn28Zr37", "electron_barrier_eV": 0.79, "hole_barrier_eV": 1.17, "interface_energy_J_per_m2": 0.28, "rough_electron_barriers_at_the_semiconductors_upper_and_lower_faces_from_the_field_in_its_middle_eV": [1.08, 0.5], "k_mesh": [4, 2, 1], "largest_force_eV_per_angstrom": 0.066, "relaxation_settled": true, "thickest_mixed_layer_angstrom": 2.8, "contact_atoms": 56, "contact_atoms_over_3.6_angstrom_from_the_semiconductors": 30, "structure_from_the_learned_potential": {"lattice_angstrom": [[4.324, 4.324, 0.0], [-8.647, 8.647, 0.0], [0.012, 1.83, 38.634]], "species": ["Zr", "Zr", "Zr", "Zr", "Pd", "Zr", "Zr", "Pd", "Pd", "Pd", "Te", "Pd", "Pd", "Zr", "Zr", "Zr", "Zr", "Zr", "Pd", "Zr", "Te", "Te", "Te", "Te", "Zn", "Zn", "Zn", "Zn", "Te", "Te", "Te", "Te", "Zn", "Zn", "Zn", "Zn", "Te", "Te", "Te", "Te", "Zn", "Zn", "Zn", "Zn", "Te", "Te", "Te", "Te", "Zn", "Zn", "Zn", "Zn", "Te", "Te", "Te", "Te", "Zn", "Zn", "Zn", "Zn", "Te", "Te", "Te", "Te", "Zn", "Zn", "Zn", "Zn", "Te", "Te", "Te", "Te", "Zn", "Zn", "Zn", "Zn", "Te", "Zr", "Te", "Te", "Pd", "Zr", "Te", "Zr", "Zr", "Zr", "Zr", "Pd", "Zr", "Te", "Pd", "Pd", "Zr", "Zr", "Pd", "Zr", "Zr", "Zr", "Zr", "Pd", "Pd", "Pd", "Pd", "Zr", "Zr", "Zr", "Zr", "Zr", "Zr", "Pd", "Pd", "Pd", "Zr", "Zr", "Zr", "Zr", "Zr", "Zr"], "cartesian_positions_angstrom": [[-4.532, 5.214, -15.186], [-1.862, 3.769, -15.145], [-6.062, 9.612, -15.117], [-3.391, 8.216, -15.087], [-1.339, 6.532, -15.172], [1.191, 5.105, -15.037], [-4.78, 12.487, -15.072], [-6.555, 6.87, -14.791], [0.28, 2.313, -14.584], [0.525, 7.235, -13.299], [-4.043, 10.39, -12.913], [-7.717, 8.865, -12.788], [-0.084, 4.53, -12.731], [-1.613, 8.788, -12.627], [-2.649, 5.716, -12.624], [-5.103, 7.65, -12.474], [-1.44, 1.831, -12.445], [1.995, 2.795, -12.38], [-4.533, 5.466, -10.612], [0.057, 6.732, -10.573], [-1.575, 3.973, -10.356], [-2.763, 7.712, -10.226], [-6.571, 9.084, -10.189], [2.279, 4.516, -9.986], [-8.531, 8.688, -8.462], [-4.26, 4.331, -8.419], [-4.576, 8.645, -8.421], [0.169, 4.251, -8.369], [0.021, 2.149, -6.869], [-0.005, 6.453, -6.93], [-4.357, 6.482, -6.878], [-4.298, 10.827, -6.956], [-2.162, 10.809, -5.35], [2.162, 2.162, -5.35], [2.162, 6.486, -5.35], [-2.162, 6.486, -5.35], [-6.486, 8.647, -3.822], [2.162, 4.324, -3.822], [-2.162, 4.324, -3.822], [-2.162, 8.647, -3.822], [0.0, 8.647, -2.293], [-4.324, 8.647, -2.293], [4.324, 4.324, -2.293], [0.0, 4.324, -2.293], [-4.324, 6.486, -0.764], [-4.324, 10.809, -0.764], [0.0, 2.162, -0.764], [0.0, 6.486, -0.764], [2.162, 6.486, 0.764], [-2.162, 6.486, 0.764], [-2.162, 10.809, 0.764], [2.162, 2.162, 0.764], [-2.162, 4.324, 2.293], [-2.162, 8.647, 2.293], [-6.486, 8.647, 2.293], [2.162, 4.324, 2.293], [4.324, 4.324, 3.822], [0.0, 4.324, 3.822], [0.0, 8.647, 3.822], [-4.324, 8.647, 3.822], [0.0, 2.162, 5.35], [0.0, 6.486, 5.35], [-4.324, 6.486, 5.35], [-4.324, 10.809, 5.35], [-2.175, 10.843, 6.827], [2.18, 2.163, 7.024], [2.165, 6.448, 6.886], [-2.145, 6.469, 6.785], [-2.501, 4.352, 8.272], [-2.104, 8.649, 8.262], [-6.55, 8.526, 8.521], [2.288, 4.424, 8.653], [-0.302, 4.505, 9.489], [-4.176, 7.938, 9.604], [-4.598, 5.117, 10.021], [3.633, 4.115, 11.273], [1.153, 1.998, 11.325], [-6.288, 8.066, 11.553], [-3.839, 10.094, 11.627], [-1.12, 7.075, 11.687], [-3.881, 6.667, 11.781], [0.954, 4.894, 11.833], [-2.018, 3.234, 11.949], [-1.682, 9.385, 13.628], [-5.763, 11.214, 13.691], [-0.565, 1.35, 13.764], [-2.099, 5.389, 13.903], [-6.841, 8.468, 14.146], [0.553, 7.083, 14.316], [-4.205, 7.358, 14.327], [0.485, 4.061, 14.308], [1.157, 1.947, 16.137], [-1.343, 3.29, 16.375], [-4.128, 12.169, 16.306], [-2.014, 10.615, 16.301], [1.951, 4.758, 16.342], [-3.876, 5.032, 16.391], [-5.151, 9.23, 16.321], [-2.309, 7.801, 16.494], [-0.51, 5.848, 16.5], [-6.824, 8.603, 18.589], [0.32, 4.12, 18.785], [-1.017, 8.661, 18.922], [-4.564, 7.109, 18.723], [2.64, 2.706, 18.703], [1.08, 6.963, 18.716], [-3.383, 10.013, 18.73], [-0.542, 1.292, 18.736], [-2.012, 5.554, 18.861], [1.042, 2.052, 20.977], [-0.355, 6.454, 21.148], [-6.145, 6.295, 21.117], [-5.338, 9.23, 21.181], [1.889, 4.869, 21.175], [-3.844, 4.859, 21.234], [-4.096, 12.152, 21.144], [-1.25, 3.44, 21.189], [-2.717, 7.814, 21.101]]}, "structure_relaxed_in_r2scan": {"lattice_angstrom": [[4.324, 4.324, 0.0], [-8.647, 8.647, 0.0], [0.028, 1.906, 38.629]], "species": ["Zr", "Zr", "Zr", "Zr", "Pd", "Zr", "Zr", "Pd", "Pd", "Pd", "Te", "Pd", "Pd", "Zr", "Zr", "Zr", "Zr", "Zr", "Pd", "Zr", "Te", "Te", "Te", "Te", "Zn", "Zn", "Zn", "Zn", "Te", "Te", "Te", "Te", "Zn", "Zn", "Zn", "Zn", "Te", "Te", "Te", "Te", "Zn", "Zn", "Zn", "Zn", "Te", "Te", "Te", "Te", "Zn", "Zn", "Zn", "Zn", "Te", "Te", "Te", "Te", "Zn", "Zn", "Zn", "Zn", "Te", "Te", "Te", "Te", "Zn", "Zn", "Zn", "Zn", "Te", "Te", "Te", "Te", "Zn", "Zn", "Zn", "Zn", "Te", "Zr", "Te", "Te", "Pd", "Zr", "Te", "Zr", "Zr", "Zr", "Zr", "Pd", "Zr", "Te", "Pd", "Pd", "Zr", "Zr", "Pd", "Zr", "Zr", "Zr", "Zr", "Pd", "Pd", "Pd", "Pd", "Zr", "Zr", "Zr", "Zr", "Zr", "Zr", "Pd", "Pd", "Pd", "Zr", "Zr", "Zr", "Zr", "Zr", "Zr"], "cartesian_positions_angstrom": [[-4.481, 5.15, -15.131], [-1.843, 3.635, -15.217], [-6.106, 9.489, -15.073], [-3.429, 8.2, -15.051], [-1.305, 6.616, -15.334], [1.052, 5.082, -14.983], [-4.869, 12.455, -14.995], [-6.604, 6.737, -14.906], [0.332, 2.322, -14.456], [0.464, 7.218, -13.238], [-4.042, 10.332, -12.88], [-7.794, 8.817, -12.733], [0.039, 4.501, -12.516], [-1.612, 8.793, -12.531], [-2.359, 5.773, -12.898], [-5.015, 7.555, -12.448], [-1.477, 1.818, -12.413], [2.02, 2.675, -12.302], [-4.044, 5.194, -10.864], [0.047, 6.689, -10.408], [-1.583, 3.954, -10.306], [-2.82, 7.562, -10.246], [-6.548, 9.005, -10.158], [2.288, 4.47, -9.968], [-8.53, 8.661, -8.455], [-4.519, 4.535, -8.53], [-4.552, 8.658, -8.438], [0.181, 4.259, -8.316], [0.026, 2.136, -6.849], [-0.012, 6.546, -6.985], [-4.369, 6.529, -6.831], [-4.294, 10.817, -6.924], [-2.162, 10.809, -5.35], [2.162, 2.162, -5.35], [2.162, 6.486, -5.35], [-2.162, 6.486, -5.35], [-6.486, 8.647, -3.822], [2.162, 4.324, -3.822], [-2.162, 4.324, -3.822], [-2.162, 8.647, -3.822], [0.0, 8.647, -2.293], [-4.324, 8.647, -2.293], [4.324, 4.324, -2.293], [0.0, 4.324, -2.293], [-4.324, 6.486, -0.764], [-4.324, 10.809, -0.764], [0.0, 2.162, -0.764], [0.0, 6.486, -0.764], [2.162, 6.486, 0.764], [-2.162, 6.486, 0.764], [-2.162, 10.809, 0.764], [2.162, 2.162, 0.764], [-2.162, 4.324, 2.293], [-2.162, 8.647, 2.293], [-6.486, 8.647, 2.293], [2.162, 4.324, 2.293], [4.324, 4.324, 3.822], [0.0, 4.324, 3.822], [0.0, 8.647, 3.822], [-4.324, 8.647, 3.822], [0.0, 2.162, 5.35], [0.0, 6.486, 5.35], [-4.324, 6.486, 5.35], [-4.324, 10.809, 5.35], [-2.177, 10.854, 6.841], [2.176, 2.182, 7.039], [2.159, 6.426, 6.906], [-2.141, 6.447, 6.803], [-2.465, 4.34, 8.297], [-2.03, 8.656, 8.239], [-6.477, 8.538, 8.525], [2.318, 4.392, 8.632], [-0.238, 4.436, 9.488], [-4.072, 7.899, 9.565], [-4.586, 5.029, 10.138], [3.735, 4.122, 11.486], [1.194, 1.906, 11.428], [-6.141, 8.009, 11.545], [-3.834, 10.156, 11.609], [-1.095, 6.892, 11.614], [-3.821, 6.68, 11.76], [0.998, 4.77, 11.877], [-2.041, 3.148, 11.927], [-1.604, 9.201, 13.393], [-5.71, 11.294, 13.824], [-0.635, 1.458, 13.884], [-2.176, 5.315, 13.881], [-6.91, 8.682, 14.096], [0.513, 7.034, 14.32], [-4.354, 7.275, 14.318], [0.489, 4.07, 14.393], [1.053, 1.973, 16.343], [-1.422, 3.359, 16.381], [-4.039, 12.248, 16.397], [-2.275, 10.447, 15.793], [1.978, 4.756, 16.392], [-4.028, 5.028, 16.418], [-5.158, 9.295, 16.336], [-2.41, 7.787, 16.449], [-0.467, 5.904, 16.569], [-6.856, 8.67, 18.748], [0.302, 4.043, 18.709], [-1.066, 8.601, 18.923], [-4.576, 7.187, 18.71], [2.674, 2.723, 18.78], [1.078, 6.961, 18.733], [-3.294, 10.074, 18.721], [-0.565, 1.312, 18.836], [-1.996, 5.551, 18.851], [1.078, 1.987, 21.1], [-0.346, 6.557, 21.132], [-6.201, 6.33, 21.184], [-5.275, 9.254, 21.179], [1.752, 4.831, 21.233], [-3.859, 4.93, 21.168], [-4.138, 12.205, 21.208], [-1.308, 3.374, 21.206], [-2.703, 7.829, 21.097]]}}, {"contact_face": "(101)", "contact_strains_percent": [3.8, -4.4], "area_angstrom2": 56.1, "formula": "Pd12Te27Zn22Zr25", "electron_barrier_eV": 1.42, "hole_barrier_eV": 0.54, "interface_energy_J_per_m2": 0.47, "rough_electron_barriers_at_the_semiconductors_upper_and_lower_faces_from_the_field_in_its_middle_eV": [1.27, 1.56], "k_mesh": [6, 4, 1], "largest_force_eV_per_angstrom": 0.099, "relaxation_settled": true, "thickest_mixed_layer_angstrom": 2.8, "contact_atoms": 37, "contact_atoms_over_3.6_angstrom_from_the_semiconductors": 18, "structure_from_the_learned_potential": {"lattice_angstrom": [[4.324, 4.324, 0.0], [-8.647, 4.324, 0.0], [1.615, 2.173, 38.757]], "species": ["Pd", "Pd", "Pd", "Zr", "Zr", "Zr", "Zr", "Zr", "Zr", "Pd", "Pd", "Te", "Pd", "Te", "Te", "Zn", "Zn", "Te", "Te", "Te", "Zn", "Zn", "Zn", "Te", "Te", "Te", "Zn", "Zn", "Zn", "Te", "Te", "Te", "Zn", "Zn", "Zn", "Te", "Te", "Te", "Zn", "Zn", "Zn", "Te", "Te", "Te", "Zn", "Zn", "Zn", "Te", "Te", "Te", "Zn", "Zn", "Zn", "Te", "Te", "Te", "Zn", "Zr", "Te", "Zr", "Te", "Te", "Pd", "Zr", "Zn", "Zr", "Zr", "Zr", "Zr", "Pd", "Pd", "Zr", "Zr", "Zr", "Zr", "Zr", "Zr", "Pd", "Pd", "Pd", "Zr", "Zr", "Zr", "Zr", "Zr", "Zr"], "cartesian_positions_angstrom": [[-3.73, 7.864, -17.027], [-2.312, 4.772, -16.879], [-0.809, 2.025, -16.827], [2.251, 3.701, -16.082], [-3.516, 2.279, -16.029], [-4.983, 5.128, -15.964], [-2.181, 6.81, -14.898], [-0.508, 4.028, -14.798], [0.864, 1.096, -14.797], [-3.152, 4.274, -14.13], [-1.866, 1.288, -14.084], [-4.982, 7.082, -13.598], [-5.78, 4.434, -13.108], [-0.009, 6.32, -12.948], [-0.061, 2.508, -12.411], [-6.351, 6.453, -11.194], [-2.298, 2.212, -10.975], [-6.4, 4.146, -10.092], [-2.235, 4.544, -9.967], [2.167, 4.288, -9.75], [-4.318, 4.333, -8.429], [-8.499, 4.328, -8.426], [-0.157, 4.312, -8.37], [-4.32, 6.496, -6.878], [0.007, 2.145, -6.871], [-0.008, 6.496, -6.872], [-2.162, 2.162, -5.35], [-2.162, 6.486, -5.35], [2.162, 2.162, -5.35], [-2.162, 4.324, -3.822], [-6.486, 4.324, -3.822], [2.162, 4.324, -3.822], [0.0, 0.0, -2.293], [0.0, 4.324, -2.293], [-4.324, 4.324, -2.293], [0.0, 2.162, -0.764], [0.0, 6.486, -0.764], [-4.324, 6.486, -0.764], [-2.162, 6.486, 0.764], [2.162, 2.162, 0.764], [-2.162, 2.162, 0.764], [-6.486, 4.324, 2.293], [2.162, 4.324, 2.293], [-2.162, 4.324, 2.293], [0.0, 4.324, 3.822], [-4.324, 4.324, 3.822], [0.0, 0.0, 3.822], [0.0, 6.486, 5.35], [-4.324, 6.486, 5.35], [0.0, 2.162, 5.35], [2.147, 2.147, 6.836], [-2.152, 2.058, 6.888], [-2.148, 6.589, 6.899], [-6.772, 4.4, 8.417], [2.234, 4.248, 8.405], [-1.878, 4.28, 8.487], [-4.418, 4.448, 9.265], [0.466, 4.142, 10.663], [-0.778, 6.72, 11.199], [-2.58, 4.292, 11.473], [-1.044, 1.782, 11.517], [-4.494, 6.659, 12.024], [1.773, 3.177, 13.24], [0.937, 5.862, 13.381], [-4.996, 4.166, 13.539], [-8.049, 4.86, 13.809], [-2.236, 6.135, 14.011], [-0.814, 3.394, 14.08], [-4.973, 6.598, 15.025], [-3.289, 3.722, 15.392], [2.512, 5.163, 15.448], [-6.088, 3.95, 16.21], [-0.256, 5.468, 16.377], [1.152, 2.586, 16.302], [-3.121, 5.706, 17.417], [4.135, 4.236, 17.438], [-1.651, 2.829, 17.415], [-5.771, 5.951, 18.289], [1.526, 4.575, 18.372], [-4.307, 3.207, 18.329], [-2.441, 7.84, 19.663], [0.394, 2.088, 19.606], [-1.014, 4.954, 19.63], [-3.967, 5.178, 20.554], [3.234, 3.746, 20.551], [-2.562, 2.305, 20.548]]}, "structure_relaxed_in_r2scan": {"lattice_angstrom": [[4.324, 4.324, 0.0], [-8.647, 4.324, 0.0], [1.716, 2.282, 38.712]], "species": ["Pd", "Pd", "Pd", "Zr", "Zr", "Zr", "Zr", "Zr", "Zr", "Pd", "Pd", "Te", "Pd", "Te", "Te", "Zn", "Zn", "Te", "Te", "Te", "Zn", "Zn", "Zn", "Te", "Te", "Te", "Zn", "Zn", "Zn", "Te", "Te", "Te", "Zn", "Zn", "Zn", "Te", "Te", "Te", "Zn", "Zn", "Zn", "Te", "Te", "Te", "Zn", "Zn", "Zn", "Te", "Te", "Te", "Zn", "Zn", "Zn", "Te", "Te", "Te", "Zn", "Zr", "Te", "Zr", "Te", "Te", "Pd", "Zr", "Zn", "Zr", "Zr", "Zr", "Zr", "Pd", "Pd", "Zr", "Zr", "Zr", "Zr", "Zr", "Zr", "Pd", "Pd", "Pd", "Zr", "Zr", "Zr", "Zr", "Zr", "Zr"], "cartesian_positions_angstrom": [[-3.681, 7.919, -16.899], [-2.267, 4.782, -16.866], [-0.782, 2.081, -16.815], [2.272, 3.716, -16.126], [-3.46, 2.308, -16.094], [-4.949, 5.129, -15.959], [-2.164, 6.797, -14.891], [-0.434, 4.046, -14.824], [0.891, 1.154, -14.765], [-3.123, 4.214, -14.129], [-1.898, 1.26, -14.105], [-4.968, 7.129, -13.619], [-5.73, 4.423, -13.142], [-0.016, 6.276, -12.918], [-0.098, 2.52, -12.413], [-6.366, 6.432, -11.221], [-2.309, 2.202, -10.953], [-6.412, 4.13, -10.103], [-2.274, 4.552, -9.967], [2.156, 4.266, -9.744], [-4.358, 4.334, -8.422], [-8.494, 4.336, -8.425], [-0.19, 4.31, -8.379], [-4.322, 6.497, -6.876], [0.003, 2.149, -6.872], [-0.01, 6.493, -6.874], [-2.162, 2.162, -5.35], [-2.162, 6.486, -5.35], [2.162, 2.162, -5.35], [-2.162, 4.324, -3.822], [-6.486, 4.324, -3.822], [2.162, 4.324, -3.822], [0.0, 0.0, -2.293], [0.0, 4.324, -2.293], [-4.324, 4.324, -2.293], [0.0, 2.162, -0.764], [0.0, 6.486, -0.764], [-4.324, 6.486, -0.764], [-2.162, 6.486, 0.764], [2.162, 2.162, 0.764], [-2.162, 2.162, 0.764], [-6.486, 4.324, 2.293], [2.162, 4.324, 2.293], [-2.162, 4.324, 2.293], [0.0, 4.324, 3.822], [-4.324, 4.324, 3.822], [0.0, 0.0, 3.822], [0.0, 6.486, 5.35], [-4.324, 6.486, 5.35], [0.0, 2.162, 5.35], [2.144, 2.143, 6.838], [-2.164, 2.023, 6.9], [-2.146, 6.595, 6.9], [-6.744, 4.398, 8.429], [2.239, 4.225, 8.426], [-1.889, 4.256, 8.514], [-4.388, 4.443, 9.296], [0.41, 4.049, 10.668], [-0.716, 6.707, 11.202], [-2.543, 4.277, 11.586], [-1.06, 1.669, 11.519], [-4.488, 6.604, 11.999], [1.782, 3.15, 13.226], [0.885, 5.792, 13.44], [-4.976, 4.217, 13.467], [-7.961, 4.905, 13.756], [-2.176, 6.19, 13.974], [-0.913, 3.367, 14.073], [-4.918, 6.67, 15.006], [-3.324, 3.776, 15.359], [2.608, 5.126, 15.434], [-6.102, 3.959, 16.168], [-0.251, 5.458, 16.357], [1.127, 2.577, 16.233], [-3.088, 5.786, 17.448], [4.173, 4.272, 17.484], [-1.663, 2.842, 17.393], [-5.796, 5.965, 18.16], [1.533, 4.502, 18.287], [-4.337, 3.283, 18.25], [-2.374, 7.93, 19.696], [0.472, 2.159, 19.568], [-0.948, 5.019, 19.579], [-3.923, 5.274, 20.536], [3.29, 3.827, 20.524], [-2.513, 2.38, 20.455]]}}], "notes_on_the_results": {"notes": ["in cells 1, 2, 3 and 4 the two interfaces together are rich in the semiconductor's anions, as the search could choose among a face's endings and add atoms; a real contact with fewer to draw on could have another barrier", "the chemical potentials given are in the middle of the range that the two crystals allow; the search could add or remove atoms at those, as if from a reservoir, and the interface energy includes what that gained; had the two crystals been their only source, with pure elements left over, the same cells would give about 0.7 J/m², or less if those elements reacted in turn", "in 2 of its 4 cells the two crystals have mixed, so the interface isn't abrupt: the barrier there is that of the mixed layer found, and not of the contact's own crystal and face, and the interface energy includes the heat of that reaction, as far as this thin cell and short search let it go", "the calculated gap is 0.2 to 0.4 eV narrower than the measured one"]}, "run_times": ["structure search with the learned potential PET-MAD, 4 runs (86 to 168 atoms): 506 to 927 s each on 16 vCPUs (AMD EPYC).", "r²SCAN relaxation in our DFT code (168 atoms): 410 s on 60 vCPUs (AMD EPYC).", "r²SCAN single point in our DFT code (168 atoms): 1,004 s on 60 vCPUs (AMD EPYC).", "r²SCAN relaxation in our DFT code, 3 runs (86 to 149 atoms): 116 to 382 s each on 16 vCPUs (AMD EPYC).", "r²SCAN single point in our DFT code (149 atoms): 368 s on 60 vCPUs (AMD EPYC).", "r²SCAN single point in our DFT code, 2 runs (86 to 118 atoms): 112 to 195 s each on 16 vCPUs (AMD EPYC)."]}